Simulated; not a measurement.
{"formula": "Sc6Al2N", "space_group": "Fm-3m", "property": "surface energy and work function", "of": {"face": "(1 0 0)", "terminations": ["Sc2Al2, with Sc4N at 2.22 Å beneath it as cut", "Sc4N, with Sc2Al2 at 2.22 Å beneath it as cut"]}, "method": {"name": "r²SCAN on a slab", "program": "dft", "known_error": "In our r²SCAN tests on four faces of Fe and Ni, work functions were 0.25 to 1.0 eV too low, and Fe's mean surface energy matched measurement; other magnets' are untested."}, "notes": ["The slab was started in the crystal's magnetic order, and no other was tried at the face.", "The surface stress is rough: in our test on one face of a metal, it went from 0.8 to 1.9 N/m with the mesh and the thickness.", "The slab's two sides differ, so its energy and stress are their means, and any pair of numbers is in the order of the terminations.", "The slab is bare and stoichiometric. A learned potential (PET-OMat) chose its cut and starting positions, from which r²SCAN relaxed it, with its middle held. A reconstruction may have been missed, and no other thickness was tried."], "caution": "The crystal's structure or ground state is in some doubt; see the notes after the results.", "values": {"mean_surface_energy_J_per_m2": 1.35, "work_function_eV": [3.25, 3.51], "mean_tensile_surface_stress_averaged_over_directions_N_per_m": 1.3, "outer_atoms_move_out_from_slab_middle_A": [{"Sc": 0.05, "Al": -0.2}, {"Sc": -0.05, "N": 0.02}]}, "structure": {"cell": {"a": 8.867}, "sites": [["Sc", "24e", 0.2454, 0, 0], ["Al", "8c", 0.25, 0.25, 0.25], ["N", "4a", 0, 0, 0]], "relaxed_in": "r²SCAN", "starting_structure": "a calculated one from the Alexandria database", "slab": {"atoms": 27, "thickness_A": 13.3, "surface_cell": {"a": 6.27, "b": 6.27, "gamma": 90.0}}}, "ground_state": {"method": "r²SCAN", "program": "dft", "energy_above_hull_meV_per_atom": 50, "magnetic_order": "ferromagnetic", "kind_of_order_is_decided_in_this_method": false}, "notes_on_the_results": {"notes": ["The cut breaks 20.4 Sc–Al (3.14 Å), 20.4 Sc–Sc (3.08 to 3.19 Å) and 2.5 Sc–N (2.18 Å) bonds per nm², for the two new faces together.", "The remaining notes are on the crystal's structure and ground state.", "The magnetic order is undecided, since the lowest states are too close to rank with confidence. DFT often gives a metal weak moments that the real one lacks, so this one's may not be real."]}, "run_times": {"this_property": ["The learned potential PET-OMat, first guess at the structure, which DFT may not use (9 atoms): 8 s on 4 vCPUs (AMD EPYC).", "The learned potential PET-OMat, screening and relaxations of candidate slabs, 3 runs (at most 96 atoms): from 18 s (1 face) to 62 s (7 faces) on 16 vCPUs, summing to 1.8 min.", "r²SCAN relaxation in a fixed cell (18 atoms, 36 k-points, spin-polarised, cell with vacuum, 4 steps): 28 s on 16 vCPUs (AMD EPYC).", "r²SCAN relaxation in a fixed cell (27 atoms, 36 k-points, spin-polarised, cell with vacuum, 5 steps): 3.3 min on 4 vCPUs (Intel Xeon 6975P-C).", "r²SCAN single point (18 atoms, 81 k-points, spin-polarised, cell with vacuum): 41 s on 4 vCPUs (AMD EPYC 9R45).", "r²SCAN single point, 3 runs (36 atoms, 63 k-points, spin-polarised, cell with vacuum): 2.2 to 8.4 min each on 16 vCPUs, summing to 14 min.", "r²SCAN single point, 5 runs (9 atoms, spin-polarised): from 95 s (1,215 k-points) to 6.4 min (1,323 k-points) on 4 vCPUs, summing to 17 min.", "r²SCAN single point (27 atoms, 81 k-points, spin-polarised, cell with vacuum): 5 s on one H100 GPU.", "r²SCAN single point (9 atoms, 1,323 k-points, spin-polarised): 1.8 min on 16 vCPUs (AMD EPYC).", "r²SCAN relaxation in a fixed cell, 2 runs (36 atoms, 30 k-points, spin-polarised, cell with vacuum): 91 s (5 steps) and 4.3 min (4 steps) on 16 vCPUs (Intel Xeon).", "Together these used 7.9 vCPU-hours and 5 s of an H100.", "These runs were for 4 cuts of its faces together."]}}